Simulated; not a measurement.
{"formula": "InAl4Sb5", "space_group": "Imm2", "property": "self-trapping of a carrier as a small polaron", "of": {"carrier": "electron"}, "method": {"name": "r²SCAN+rVV10 supercell at one k-point, searched from several distortions in PBEsol, with the carrier's self-interaction avoided by taking its energy from an orbital of the distorted, neutral cell and its forces from a run with a twentieth of it", "program": "VASP 6.6.1, with our DFT code for the permittivities", "known_error": "In 34 cases in oxides and halides, of which only three were free holes, it agreed with measurement on whether a carrier traps itself."}, "notes": ["A starting distortion around a single atom was calculated for Al and In, and for no other element.", "Only a few of the crystal's bonds and sites were distorted, so a trap elsewhere isn't ruled out.", "The values leave out spin–orbit coupling.", "The remaining notes are on the crystal's structure and ground state.", "The gap in r²SCAN+rVV10 is typically 20 to 30% too narrow, by our tests.", "With spin–orbit coupling a gap in r²SCAN+rVV10 is usually too narrow, so it needn't be nearer the real one than the gap without."], "values": {"trapping_energy_eV": 0.0}, "structure": {"cell": {"a": 4.401, "b": 22.021, "c": 6.23}, "sites": [["In", "2a", 0, 0, 0], ["Al", "4d", 0, 0.2021, 0.0005], ["Al", "4d", 0, 0.3975, 0.9989], ["Sb", "2b", 0, 0.5, 0.2244], ["Sb", "4d", 0, 0.1053, 0.2564], ["Sb", "4d", 0, 0.3, 0.2548]], "relaxed_in": "r²SCAN+rVV10", "starting_structure": "a calculated one, made by putting other elements into a structure from the Materials Project or the Crystallography Open Database and relaxing it with the learned potential PET-OMat"}, "ground_state": {"method": "r²SCAN+rVV10", "program": "our DFT code", "energy_above_hull_meV_per_atom": 3, "magnetic_order": "none"}, "notes_on_the_results": {"notes": ["The supercell has 50 atoms, and its images lie 10.8 Å apart. In that cell, at one mean-value k-point, away from Γ, VASP relaxed four starting distortions with PBEsol, in which none bound the electron, and then the likeliest of them with r²SCAN+rVV10. In r²SCAN+rVV10, at that k-point, the undistorted cell's lowest empty orbital is 47% on Sb, 31% on In and 22% on Al, counting only what lies within spheres about the atoms, which would miss much of it if it is s-like.", "No self-trapped electron was found. From the likeliest starting structure it spread too far to count as localised in both functionals, even when the forces that it exerts on the atoms were artificially increased. So the trapping energy is given as 0. A large polaron, wider than the cell, isn't ruled out."]}, "run_times": {"this_property": ["Our DFT code, r²SCAN single point, 2 runs (10 atoms): 10 s (25 k-points) and 25 s (120 k-points) on 4 vCPUs (Intel Xeon).", "Our DFT code, r²SCAN single point with band energies, 4 runs (10 atoms, 25 k-points): from 6 s (bands at 7 k-points) to 62 s (bands at 63 k-points) on 4 vCPUs, summing to 1.7 min.", "Our DFT code, r²SCAN DFPT Γ-point phonons, permittivity and Born charges with their ground state (10 atoms, 80 k-points, 280-point k-mesh for the density and further k-points of its own for the field's response): 2.2 min on 16 vCPUs (AMD EPYC)."]}}